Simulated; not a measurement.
{"material": "Au₁₀In₃ with Fe on 4 of 20 Au sites", "family": "alloyed compounds of solder joints and wire bonds", "design": {"compound": "Au10In3", "pad_additive": "Fe", "pad_percent": 20, "solder_additive": "none", "solder_percent": 50}, "formula": "Au8Fe2In3", "started_from": "a measured structure of the plain compound (Zeitschrift für Metallkunde 73, 463, 1982; Crystallography Open Database 1510356)", "space_group_of_that_start": "P6_3/m", "method": "r²SCAN, at 0 K, with the cell and atoms relaxed and without spin–orbit coupling", "check_against_measurements": {"summary": "For plain compounds the change of volume passed its check against diffraction, where differences between two missed by 1.6 percentage points (root mean square, 106 crystals), or 2.1 for those of Fe and Co (19). So did an additive's effect on it in alloys without Fe or Co, missing by 0.8 in 10 series. The heat was compared with calorimetry on 52 crystals, and on 11 additions, whose effects it missed by 3.7 kJ for each mole of atoms, against a bar of 2.5, and the energy above rivals is unchecked.", "properties": {"change of volume": {"bar": "missed, with an error in an additive's effect of 1.01 percentage points in alloys with Fe or Co, the only ones that missed, against a bar of 1 and 1.7 for predicting no change", "least_change_taken_as_resolved": "2.2 percentage points"}, "heat of reaction": {"bar": "missed, with an error in a change of 11 kJ for each mole of atoms, against a bar of 8 and 27 for predicting no change", "least_change_taken_as_resolved": "11.1 kJ/mol of atoms"}}}, "warnings": "The compound is in the lowest of the ordered structures that were tried, which isn't always the one that is known, and it may form only when hot or under pressure. Most measured compounds of Cu, Ni, Fe and Co give out more heat than is calculated, so a positive heat needn't mean that one doesn't form. The rivals are the elements and a list of binary compounds, calculated in the same way, with no solid solutions or ternary compounds. Phonons aren't tested.", "volume_change_on_forming_from_the_solid_elements_percent": -5.11, "heat_of_formation_kJ_per_mole_of_atoms": -5.28, "energy_above_its_rivals_kJ_per_mole_of_atoms": 7.36, "rivals_lowest_mixture_by_shares_of_the_atoms": {"Fe": 0.154, "Au10In3": 0.333, "Au7In3": 0.513}, "largest_move_of_an_atom_on_relaxing_angstrom": 0.49, "largest_strain_of_the_cells_shape_percent": 2.2, "passes_the_test_of_stability": false, "test_of_stability": "On relaxing, no atom moves by over 0.6 Å and the cell's shape strains by at most 12%. The crystal also lies at most 5 kJ for each mole of atoms above its rivals, or, if the compound without additives already lies above its own rivals, at most 5 kJ more than that.", "volume_cubic_angstrom_per_atom": 17.711, "density_g_per_cm3": 14.654, "structure_before_relaxing": {"cell_angstrom": [[10.5048, 0.0, 0.0], [0.0, 4.7705, 0.0], [-5.2524, 0.0, 9.0974]], "symbols": ["Au", "Fe", "Au", "Au", "Au", "Au", "Au", "Fe", "Au", "Au", "Au", "Au", "Au", "Au", "Fe", "Au", "Au", "Au", "Fe", "Au", "In", "In", "In", "In", "In", "In"], "fractional_positions": [[0.66667, 0.5, 0.33333], [0.33333, 0.0, 0.66667], [0.5893, 0.5, 0.0236], [0.4107, 0.0, 0.9764], [0.5657, 0.0, 0.5893], [0.4343, 0.5, 0.4107], [0.9764, 0.5, 0.5657], [0.0236, 0.0, 0.4343], [0.1269, 0.5, 0.1774], [0.8731, 0.0, 0.8226], [0.9495, 0.0, 0.1269], [0.0505, 0.5, 0.8731], [0.8226, 0.5, 0.9495], [0.1774, 0.0, 0.0505], [0.207, 0.5, 0.4862], [0.793, 0.0, 0.5138], [0.7208, 0.0, 0.207], [0.2792, 0.5, 0.793], [0.5138, 0.5, 0.7208], [0.4862, 0.0, 0.2792], [0.364, 0.5, 0.105], [0.636, 0.0, 0.895], [0.259, 0.0, 0.364], [0.741, 0.5, 0.636], [0.895, 0.5, 0.259], [0.105, 0.0, 0.741]]}, "structure_after_relaxing": {"cell_angstrom": [[10.7111, 0.0, -0.0654], [0.0, 4.6831, 0.0], [-5.4119, 0.0, 9.2132]], "symbols": ["Au", "Fe", "Au", "Au", "Au", "Au", "Au", "Fe", "Au", "Au", "Au", "Au", "Au", "Au", "Fe", "Au", "Au", "Au", "Fe", "Au", "In", "In", "In", "In", "In", "In"], "fractional_positions": [[0.66138, 0.5, 0.32858], [0.31763, 0.0, 0.65574], [0.58518, 0.5, 0.00132], [0.40625, 0.0, 0.96011], [0.55816, 0.0, 0.61002], [0.43929, 0.5, 0.42252], [0.98084, 0.5, 0.54508], [0.06408, 0.0, 0.46444], [0.13448, 0.5, 0.19749], [0.87547, 0.0, 0.82293], [0.95454, 0.0, 0.14864], [0.05593, 0.5, 0.87746], [0.82371, 0.5, 0.94632], [0.17947, 0.0, 0.05952], [0.20984, 0.5, 0.49529], [0.80352, 0.0, 0.5117], [0.71885, 0.0, 0.20693], [0.27789, 0.5, 0.77901], [0.46189, 0.5, 0.68397], [0.48597, 0.0, 0.28149], [0.36415, 0.5, 0.09877], [0.64294, 0.0, 0.89736], [0.26392, 0.0, 0.37238], [0.74235, 0.5, 0.63424], [0.89194, 0.5, 0.25454], [0.10042, 0.0, 0.74421]]}, "additives_sites": "One ordered arrangement, the lowest that the learned potential PET-MAD found on relaxing candidates. It also gave the starting volume.", "moments_from_a_parallel_start_bohr_magnetons": [0.0, 3.05, 0.01, 0.01, 0.02, 0.02, 0.01, 3.0, 0.01, 0.01, 0.01, 0.0, 0.0, 0.0, 3.07, 0.0, -0.0, 0.02, 3.1, 0.0, 0.0, -0.01, -0.02, -0.0, -0.01, -0.02], "unused_percentage": "Where the design's additive is \"none\", nothing is added, and the percentage beside it has no effect.", "run_times": ["search of arrangements with the learned potential PET-MAD (26 atoms): 100 s on 16 vCPUs (Intel Xeon).", "r²SCAN relaxation of the cell, 2 runs (26 atoms): 3,188 to 4,830 s each on 16 vCPUs (Intel Xeon).", "r²SCAN relaxation of the cell, 2 runs (26 atoms): 3,621 to 5,002 s each on 60 vCPUs (Intel Xeon)."]}